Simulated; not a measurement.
{"formula": "SrLa4Y3Te8", "space_group": "R-3m", "property": "Bader charges", "method": {"name": "r²SCAN+rVV10, with Bader's analysis of the density", "program": "our DFT code", "known_error": "In our tests on over 100 crystals, our DFT code's and VASP's mean charges of an element differed by 0.01 e in the median, and by about 0.3 e at most, in perchlorates, where our DFT code's match a calculation with all the electrons."}, "notes": ["A Bader charge is not an oxidation state: in a salt it's usually smaller, and in an alloy it also counts how the atoms share the space.", "Our own script averages the atoms' charges, and gives any maximum of the density on a bond between two like atoms of a non-metal or metalloid to those atoms.", "Electrons between the atoms, as in an electride, count as an atom's unless the density has a maximum there.", "The values leave out spin–orbit coupling."], "structure": {"cell": {"a": 8.936, "c": 22.256}, "sites": [["Sr", "3a", 0, 0, 0], ["La", "3b", 0, 0, 0.5], ["La", "9d", 0.5, 0, 0.5], ["Y", "9e", 0.5, 0, 0], ["Te", "6c", 0, 0, 0.2556], ["Te", "18h", 0.163, 0.837, 0.5874]], "relaxed_in": "r²SCAN+rVV10", "starting_structure": "a calculated one from the Alexandria database"}, "values": {"mean_charges_e": {"Sr": 1.37, "La": 1.46, "Y": 1.69, "Te": -1.53}, "mean_basin_volumes_Å3": {"Sr": 18.8, "La": 25.1, "Y": 17.6, "Te": 42.7}}, "ground_state": {"method": "r²SCAN+rVV10", "program": "our DFT code", "energy_above_hull_meV_per_atom": 32, "magnetic_order": "none"}, "run_times": {"this_property": ["Our DFT code, r²SCAN+rVV10 single point with Bader charges (16 atoms, 432 k-points): 30 s on 16 vCPUs (AMD EPYC)."]}}